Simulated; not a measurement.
{"material": "Y2Au2In", "space_group": "P4/mbm (127)", "method": "Plane-wave PAW DFT in our DFT code, on a perfect, fully ordered crystal, which may really be disordered, or stable only at another pressure or temperature. The main method, r²SCAN, relaxed it at 0 K within its space group, and searched its primitive cell for a lower electronic or magnetic state. Its Fermi surface is in r²SCAN, PBEsol, LAK (the meta-GGA of Lebeda, Aschebrock and Kümmel), HSE06 and r²SCAN with spin–orbit coupling, all from that structure and any moments, with no further search. Spin–orbit coupling is left out unless it's named. The interpolated bands were cut into sheets at a row of energies, for a thermal mean at 295 K, and Chambers's formula was summed over the electrons' semiclassical orbits on them, without magnetic breakdown. Except in any section on phonons, the scattering isn't calculated. Every state is assumed to have either the same mean free path λ or the same relaxation time, whose size then cancels from the weak-field Hall coefficient. In r²SCAN, PBEsol, LAK, HSE06 and r²SCAN with spin–orbit coupling the sheets are the program's coarser ones, since the run with the usual ones failed. The Hall tensors for assumed scattering in r²SCAN, PBEsol, LAK, HSE06 and r²SCAN with spin–orbit coupling, at 295 K, and any bands' parts of them, come instead from further runs, in which our own code summed the weak-field limit of Chambers's formula over the sheets' triangles, with no orbits. Those sheets were cut at the usual accuracy. In r²SCAN and PBEsol that sum took a denser row of energies, since its terms change sharply with energy.", "definitions": "The Hall tensor R is that of E = (R B) × J, and is negative for electrons. Its mean is a third of its trace. The Hall density is 1/|eR|, from that mean, and counts the carriers only for a single round pocket. ρλ is the resistivity times an equal path, and its mean is that of the mean conductivity. The Hall mobility is the size of the mean R over the mean resistivity, so in an anisotropic metal it mixes directions. It's left out where the anisotropy is extreme, or puts it above the mobility for every choice of axes. The ballistic conductance is per area of the named plane. x lies along a, y in the plane of a and b, and z at right angles to both.", "tests": "Our tests, as shares of a Hall tensor's largest component (or of 0.5e-10 m³/C, if that is more), for assumed scattering: in the main method, finer meshes and sheets moved about 4,000 metals' tensors at 0 K by a median 0.3%, about one in 100 by over 10%, and the worst by 56%. Our own sum over the triangles stands in for the orbits where the usual sheets failed, where ρλ differs over tenfold between directions, or where the tensors at 0 and 295 K lie very far apart. In PBEsol, VASP with BoltzTraP2 repeated 131 cells of up to 8 atoms within a median 2.5% for equal paths and 5% for equal times, though a tenth were over about 20% off, and the worst 73%. The finer settings moved the mean transverse magnetoresistance at 100 T nm by a median 0.3% of itself and up to 20%, where it's over 0.001%. HSE06's k-mesh is twice as coarse as the others', and neither it nor the phonons' meshes were tested.", "lab_check": "Our Hall coefficients missed their lab check, which was fixed beforehand for equal paths. In 15 nonmagnetic compounds at room temperature, two of them silicides and none an aluminide, the main method's differed from the measured ones by a median 59%, with one sign wrong, and 5 of 14 elements' signs were wrong too. For equal times the compounds' differed by 57%, with no sign wrong. With the phonons' own scattering they differed by 39%, with no sign wrong, in the 14 that gave a value. Most of the measurements are of films or were read off figures, and three doubtful ones were left out. Other studies of three of our worst misses, which we looked for only afterwards, differ from those used by up to tenfold and lie nearer to ours, so these figures may overstate our errors up to twofold.", "series": ["Crystals in P4/mbm with 4 Au, 2 In and 4 X in the primitive cell: Hall coefficients", "Crystals in P4/mbm with 2 In, 4 Y and 4 X in the primitive cell: Hall coefficients"], "doubts": ["Some of these results are doubtful; see the notes after them."], "with_the_phonons'_scattering": "Its phonons weren't calculated, so its stability is unchecked too.", "Hall_coefficient_at_295_K_for_assumed_scattering_1e-10_m3_C": {"r²SCAN": {"equal_mean_free_paths": {"field along a": 1.0, "field along c": -0.735, "mean": 0.423}, "equal_relaxation_times": {"field along a": -0.911, "field along c": -2.39, "mean": -1.41}}, "PBEsol": {"equal_mean_free_paths": {"field along a": 0.925, "field along c": -0.635, "mean": 0.405}, "equal_relaxation_times": {"field along a": -0.914, "field along c": -1.99, "mean": -1.27}}, "LAK": {"equal_mean_free_paths": {"field along a": 1.34, "field along c": -1.56, "mean": 0.375}, "equal_relaxation_times": {"field along a": -0.833, "field along c": -2.18, "mean": -1.28}}, "HSE06": {"equal_mean_free_paths": {"field along a": 1.6, "field along c": -4.04, "mean": -0.281}, "equal_relaxation_times": {"field along a": -1.06, "field along c": -3.84, "mean": -1.99}}, "r²SCAN with spin–orbit coupling": {"equal_mean_free_paths": {"field along a": 1.03, "field along c": -7.3, "mean": -1.75}, "equal_relaxation_times": {"field along a": -0.902, "field along c": -6.47, "mean": -2.76}}}, "its_mean_for_equal_paths": {"sign": "The methods disagree on its sign.", "range_across_methods_1e-10_m3_C": 2.17, "as_percent_of_their_mean_size": 340.0, "equal_times_give_the_opposite_sign_in": ["r²SCAN", "PBEsol", "LAK"]}, "from_that_mean": {"r²SCAN with spin–orbit coupling": {"sign": "as of electrons", "Hall_density_1e22_per_cm3": 3.58, "Hall_density_per_atom": 0.837, "Hall_mobility_for_each_nm_of_path_cm2_V_s": 0.96}}, "by_band_in_r²SCAN_for_equal_paths": {"about": "The bands near the Fermi level, upwards in energy, but for those with next to no part. Two that a screw axis sticks together on a face of the zone count as one.", "bands": [{"percent_of_the_conductivity": 32.6, "part_of_the_mean_Hall_coefficient_1e-10_m3_C": 2.79}, {"percent_of_the_conductivity": 34.6, "part_of_the_mean_Hall_coefficient_1e-10_m3_C": -1.11}, {"percent_of_the_conductivity": 28.8, "part_of_the_mean_Hall_coefficient_1e-10_m3_C": -0.247}, {"percent_of_the_conductivity": 4.0, "part_of_the_mean_Hall_coefficient_1e-10_m3_C": -1.0}]}, "magnetoresistance": {"about": "The rise of the resistivity in a field, in % and to no finer than 0.001, for equal paths. It depends only on the field times the path. A mean is over fields and currents along x, y and z. These values have no lab check.", "transverse_mean": {"r²SCAN": {"100 T nm": 3.1, "1000 T nm": 57.0}, "PBEsol": {"100 T nm": 3.3, "1000 T nm": 61.0}, "LAK": {"100 T nm": 3.3, "1000 T nm": 60.0}, "HSE06": {"100 T nm": 3.2, "1000 T nm": 61.0}, "r²SCAN with spin–orbit coupling": {"100 T nm": 2.1, "1000 T nm": 49.0}}, "longitudinal_mean": {"r²SCAN": {"100 T nm": 1.9, "1000 T nm": 20.0}, "PBEsol": {"100 T nm": 2.1, "1000 T nm": 24.0}, "LAK": {"100 T nm": 2.2, "1000 T nm": 22.0}, "HSE06": {"100 T nm": 2.3, "1000 T nm": 25.0}, "r²SCAN with spin–orbit coupling": {"100 T nm": 1.0, "1000 T nm": 14.0}}, "in_r²SCAN_at_100_T_nm": {"field along x": {"current along x": 2.7, "current along y": 4.4, "current along z": 1.4}, "field along y": {"current along x": 4.4, "current along y": 2.7, "current along z": 1.4}, "field along z": {"current along x": 3.6, "current along y": 3.6, "current along z": 0.32}}}, "Fermi_surface": {"r²SCAN": {"rho_lambda_1e-16_ohm_m2": {"along a": 24.4, "along c": 9.23, "mean": 15.8}, "mean_speed_1e5_m_s": 5.19, "ballistic_conductance_1e15_S_m2": {"(001)": 0.626, "(100)": 0.334, "(110)": 0.322, "(101)": 0.613, "(111)": 0.592}}, "PBEsol": {"rho_lambda_1e-16_ohm_m2": {"along a": 23.9, "along c": 9.35, "mean": 15.7}, "mean_speed_1e5_m_s": 4.82, "ballistic_conductance_1e15_S_m2": {"(001)": 0.623, "(100)": 0.341, "(110)": 0.329, "(101)": 0.61, "(111)": 0.589}}, "LAK": {"rho_lambda_1e-16_ohm_m2": {"along a": 27.3, "along c": 9.22, "mean": 16.5}, "mean_speed_1e5_m_s": 5.31, "ballistic_conductance_1e15_S_m2": {"(001)": 0.624, "(100)": 0.305, "(110)": 0.296, "(101)": 0.601, "(111)": 0.578}}, "HSE06": {"rho_lambda_1e-16_ohm_m2": {"along a": 28.8, "along c": 9.11, "mean": 16.7}, "mean_speed_1e5_m_s": 6.0, "ballistic_conductance_1e15_S_m2": {"(001)": 0.627, "(100)": 0.293, "(110)": 0.283, "(101)": 0.6, "(111)": 0.576}}, "r²SCAN with spin–orbit coupling": {"rho_lambda_1e-16_ohm_m2": {"along a": 34.2, "along c": 9.4, "mean": 18.2}, "mean_speed_1e5_m_s": 4.37, "ballistic_conductance_1e15_S_m2": {"(001)": 0.6, "(100)": 0.253, "(110)": 0.246, "(101)": 0.573, "(111)": 0.542}}}, "at_0_K": {"Hall_coefficient_1e-10_m3_C": {"r²SCAN": {"equal_mean_free_paths": {"field along a": -0.123, "field along c": 2.69, "mean": 0.813}, "equal_relaxation_times": {"field along a": -1.42, "field along c": -3.09, "mean": -1.98}}}, "largest_change_of_a_component_with_finer_meshes_and_sheets_in_r²SCAN": {"equal_mean_free_paths": {"1e-10_m3_C": 0.056, "percent_of_the_largest_component": 2.1}, "equal_relaxation_times": {"1e-10_m3_C": 0.039, "percent_of_the_largest_component": 1.3}}}, "copper_calculated_likewise": {"Hall_coefficient_at_295_K_1e-10_m3_C": {"with_the_phonons'_scattering": {"r²SCAN": -0.399, "PBEsol": -0.389, "RPBE": -0.477}, "equal_mean_free_paths": {"r²SCAN": -0.357, "PBEsol": -0.358, "LAK": -0.35, "HSE06": -0.375}, "equal_relaxation_times": {"r²SCAN": -0.452, "PBEsol": -0.453, "LAK": -0.444, "HSE06": -0.472}}, "transverse_magnetoresistance_at_100_T_nm_percent": {"r²SCAN": 0.027, "PBEsol": 0.027, "LAK": 0.027, "HSE06": 0.028}}, "structure_in_r²SCAN": {"conventional_cell": {"lengths_A": [7.9043, 7.9043, 3.7456], "angles_deg": [90.0, 90.0, 90.0]}, "primitive_vectors_A": [[7.9043, 0.0, 0.0], [0.0, 7.9043, 0.0], [0.0, 0.0, 3.7456]], "fractional_sites": [["Y", 0.1697, 0.6697, 0.0], ["Y", 0.8303, 0.3303, 0.0], ["Y", 0.3303, 0.1697, 0.0], ["Y", 0.6697, 0.8303, 0.0], ["Au", 0.3715, 0.8715, 0.5], ["Au", 0.6285, 0.1285, 0.5], ["Au", 0.1285, 0.3715, 0.5], ["Au", 0.8715, 0.6285, 0.5], ["In", 0.0, 0.0, 0.5], ["In", 0.5, 0.5, 0.5]]}, "notes_on_the_results": {"doubts": ["In HSE06 the program warned of a possible lower state, with a gap or unpaired spins, though true metals can get that warning too. None was searched for.", "The mean Hall coefficient's sign depends on the scattering: r²SCAN's for equal paths is the opposite of that for equal times, and so may be wrong.", "In r²SCAN its bands' parts of the mean Hall coefficient for equal paths nearly cancel, so unequal scattering could change even its sign.", "In r²SCAN its ρλ differs 2.6-fold between directions, so a polycrystal's Hall coefficient can lie far from this mean.", "In LAK the Hall tensor's terms change sharply with energy, which our row of energies may not resolve, so at 295 K it may be 10% off or more."]}, "run_times": ["r²SCAN relaxation of the crystal, with a search for lower electronic states, in our DFT code (10 atoms): 484 s on 32 vCPUs (Intel Xeon).", "r²SCAN Fermi sheets at 295 K, with their orbits in a magnetic field, in our DFT code, in which at least one calculation stopped for want of memory: 117 s on 16 vCPUs (Intel Xeon).", "r²SCAN Fermi sheets at 295 K, with their orbits in a magnetic field, in our DFT code (10 atoms): 46 s on 16 vCPUs (AMD EPYC).", "r²SCAN Fermi sheets at 0 K, with their orbits in a magnetic field, in our DFT code, 2 runs (10 atoms): 24 to 65 s each on 16 vCPUs (AMD EPYC, Intel Xeon).", "PBEsol Fermi sheets at 295 K, with their orbits in a magnetic field, in our DFT code, in which at least one calculation stopped for want of memory: 49 s on 16 vCPUs (Intel Xeon).", "PBEsol Fermi sheets at 295 K, with their orbits in a magnetic field, in our DFT code (10 atoms): 36 s on 16 vCPUs (AMD EPYC 9755).", "LAK Fermi sheets at 295 K, with their orbits in a magnetic field, in our DFT code, in which at least one calculation stopped for want of memory: 126 s on 16 vCPUs (Intel Xeon).", "LAK Fermi sheets at 295 K, with their orbits in a magnetic field, in our DFT code (10 atoms): 50 s on 16 vCPUs (Intel Xeon).", "HSE06 Fermi sheets at 295 K, with their orbits in a magnetic field, in our DFT code, in which at least one calculation stopped for want of memory: 143 s on 16 vCPUs (Intel Xeon).", "HSE06 Fermi sheets at 295 K, with their orbits in a magnetic field, in our DFT code (10 atoms): 30 s on 16 vCPUs (AMD EPYC).", "r²SCAN with spin–orbit coupling Fermi sheets at 295 K, with their orbits in a magnetic field, in our DFT code, in which at least one calculation stopped for want of memory: 372 s on 16 vCPUs (Intel Xeon).", "r²SCAN with spin–orbit coupling Fermi sheets at 295 K, with their orbits in a magnetic field, in our DFT code (10 atoms): 67 s on 16 vCPUs (AMD EPYC).", "r²SCAN Fermi sheets at 295 K, for the sum over their triangles, in our DFT code, 2 runs (10 atoms): 367 to 426 s each on 16 vCPUs (AMD EPYC, Intel Xeon).", "PBEsol Fermi sheets at 295 K, for the sum over their triangles, in our DFT code, 2 runs (10 atoms): 404 to 676 s each on 16 vCPUs (Intel Xeon).", "LAK Fermi sheets at 295 K, for the sum over their triangles, in our DFT code (10 atoms): 392 s on 16 vCPUs (Intel Xeon).", "HSE06 Fermi sheets at 295 K, for the sum over their triangles, in our DFT code (10 atoms): 507 s on 16 vCPUs (AMD EPYC).", "r²SCAN with spin–orbit coupling Fermi sheets at 295 K, for the sum over their triangles, in our DFT code (10 atoms): 829 s on 16 vCPUs (Intel Xeon)."]}